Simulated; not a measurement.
{"formula": "C14H9Fe2O7PS2", "space_group": "P-1", "property": "electric field gradients and quadrupole couplings", "method": {"name": "r²SCAN+rVV10", "program": "dft", "known_error": "In our tests on 74 crystals, 83 quadrupole couplings of various elements lay typically 10% from the measured ones, and within 25% four times in five, though small ones can be far off."}, "notes": ["The gradients are for atoms at rest. Vzz is the tensor's principal value of largest size. A coupling is the size of eQVzz/h, for the isotope's tabulated quadrupole moment Q (Stone, IAEA, INDC(NDS)-0833, 2021). A site's number counts its element's sites in the structure's order.", "Our tests had no ²H. Where water or a CH₃, NH₃ or NH₄ group turns, a measured coupling is an average, and can be far smaller.", "The remaining notes are on the crystal's structure and ground state.", "In a crystal of molecules, the gap in r²SCAN+rVV10 was typically 35 to 45% narrower than by G₀W₀ in our tests."], "caution": "Some of these results are doubtful; see the notes after them.", "structure": {"cell": {"a": 7.186, "b": 9.108, "c": 13.378, "alpha": 101.8, "beta": 89.4, "gamma": 95.01}, "sites": [["Fe", "2i", 0.1205, 0.2087, 0.1453], ["Fe", "2i", 0.1598, 0.4877, 0.2122], ["H", "2i", 0.0144, 0.161, 0.3892], ["H", "2i", 0.0709, 0.6678, 0.5451], ["H", "2i", 0.2632, 0.0287, 0.4363], ["H", "2i", 0.305, 0.8776, 0.5632], ["H", "2i", 0.3198, 0.4324, 0.6697], ["H", "2i", 0.3458, 0.0006, 0.7476], ["H", "2i", 0.353, 0.2761, 0.7992], ["H", "2i", 0.4208, 0.167, 0.3383], ["H", "2i", 0.4424, 0.6585, 0.6238], ["C", "2i", 0.0288, 0.4665, 0.8552], ["C", "2i", 0.0305, 0.2834, 0.3987], ["C", "2i", 0.0929, 0.8091, 0.9228], ["C", "2i", 0.1208, 0.0291, 0.1753], ["C", "2i", 0.1834, 0.648, 0.3133], ["C", "2i", 0.2466, 0.1742, 0.0294], ["C", "2i", 0.2837, 0.0852, 0.5154], ["C", "2i", 0.2902, 0.2419, 0.5444], ["C", "2i", 0.3059, -0.0015, 0.5878], ["C", "2i", 0.3128, 0.5607, 0.1266], ["C", "2i", 0.3161, 0.3109, 0.6471], ["C", "2i", 0.3308, 0.0676, 0.6902], ["C", "2i", 0.3353, 0.2234, 0.7196], ["C", "2i", 0.4192, 0.289, 0.3495], ["P", "2i", 0.2591, 0.3543, 0.4505], ["O", "2i", 0.1443, 0.4382, 0.905], ["O", "2i", 0.121, 0.913, 0.1963], ["O", "2i", 0.1918, 0.7563, 0.3746], ["O", "2i", 0.2317, 0.8177, 0.9658], ["O", "2i", 0.2782, 0.5198, 0.4911], ["O", "2i", 0.3212, 0.1459, 0.9527], ["O", "2i", 0.4104, 0.6089, 0.071], ["S", "2i", 0.0398, 0.6714, 0.7206], ["S", "2i", 0.382, 0.3319, 0.2245]], "relaxed_in": "r²SCAN+rVV10", "starting_structure": "a measured one from the Crystallography Open Database"}, "values": {"sites": {"Fe1": {"Vzz_1e21_V_per_m2": -4.17, "asymmetry": 0.18}, "Fe2": {"Vzz_1e21_V_per_m2": -4.4, "asymmetry": 0.46}, "H1": {"Vzz_1e21_V_per_m2": 2.74, "asymmetry": 0.04, "isotope": "2H", "quadrupole_coupling_size_MHz": 0.189, "highest_NQR_line_MHz": 0.144}, "H2": {"Vzz_1e21_V_per_m2": 2.48, "asymmetry": 0.03, "isotope": "2H", "quadrupole_coupling_size_MHz": 0.171, "highest_NQR_line_MHz": 0.13}, "H3": {"Vzz_1e21_V_per_m2": 2.86, "asymmetry": 0.07, "isotope": "2H", "quadrupole_coupling_size_MHz": 0.197, "highest_NQR_line_MHz": 0.151}, "H4": {"Vzz_1e21_V_per_m2": 2.87, "asymmetry": 0.05, "isotope": "2H", "quadrupole_coupling_size_MHz": 0.198, "highest_NQR_line_MHz": 0.151}, "H5": {"Vzz_1e21_V_per_m2": 2.85, "asymmetry": 0.05, "isotope": "2H", "quadrupole_coupling_size_MHz": 0.197, "highest_NQR_line_MHz": 0.15}, "H6": {"Vzz_1e21_V_per_m2": 2.85, "asymmetry": 0.05, "isotope": "2H", "quadrupole_coupling_size_MHz": 0.197, "highest_NQR_line_MHz": 0.15}, "H7": {"Vzz_1e21_V_per_m2": 2.89, "asymmetry": 0.05, "isotope": "2H", "quadrupole_coupling_size_MHz": 0.2, "highest_NQR_line_MHz": 0.152}, "H8": {"Vzz_1e21_V_per_m2": 2.76, "asymmetry": 0.03, "isotope": "2H", "quadrupole_coupling_size_MHz": 0.191, "highest_NQR_line_MHz": 0.145}, "H9": {"Vzz_1e21_V_per_m2": 2.57, "asymmetry": 0.05, "isotope": "2H", "quadrupole_coupling_size_MHz": 0.177, "highest_NQR_line_MHz": 0.135}, "C1": {"Vzz_1e21_V_per_m2": -6.62, "asymmetry": 0.11}, "C2": {"Vzz_1e21_V_per_m2": 2.51, "asymmetry": 0.35}, "C3": {"Vzz_1e21_V_per_m2": -6.66, "asymmetry": 0.12}, "C4": {"Vzz_1e21_V_per_m2": -6.64, "asymmetry": 0.01}, "C5": {"Vzz_1e21_V_per_m2": -6.76, "asymmetry": 0.04}, "C6": {"Vzz_1e21_V_per_m2": -6.7, "asymmetry": 0.11}, "C7": {"Vzz_1e21_V_per_m2": 2.97, "asymmetry": 0.1}, "C8": {"Vzz_1e21_V_per_m2": 2.21, "asymmetry": 0.45}, "C9": {"Vzz_1e21_V_per_m2": 3.05, "asymmetry": 0.09}, "C10": {"Vzz_1e21_V_per_m2": -6.65, "asymmetry": 0.1}, "C11": {"Vzz_1e21_V_per_m2": 3.19, "asymmetry": 0.11}, "C12": {"Vzz_1e21_V_per_m2": 3.21, "asymmetry": 0.16}, "C13": {"Vzz_1e21_V_per_m2": 3.24, "asymmetry": 0.06}, "C14": {"Vzz_1e21_V_per_m2": 2.34, "asymmetry": 0.35}, "P": {"Vzz_1e21_V_per_m2": -1.64, "asymmetry": 0.25}, "O1": {"Vzz_1e21_V_per_m2": 1.59, "asymmetry": 0.42, "Vzz_axis": "at 85° to its shortest bond (to C)", "isotope": "17O", "quadrupole_coupling_size_MHz": 0.986, "highest_NQR_line_MHz": 0.286}, "O2": {"Vzz_1e21_V_per_m2": -1.42, "asymmetry": 0.29, "Vzz_axis": "towards a neighbouring C", "isotope": "17O", "quadrupole_coupling_size_MHz": 0.876, "highest_NQR_line_MHz": 0.259}, "O3": {"Vzz_1e21_V_per_m2": -1.23, "asymmetry": 0.78, "Vzz_axis": "towards a neighbouring C", "isotope": "17O", "quadrupole_coupling_size_MHz": 0.763, "highest_NQR_line_MHz": 0.209}, "O4": {"Vzz_1e21_V_per_m2": 1.64, "asymmetry": 0.81, "Vzz_axis": "at 90° to its shortest bond (to C)", "isotope": "17O", "quadrupole_coupling_size_MHz": 1.01, "highest_NQR_line_MHz": 0.276}, "O5": {"Vzz_1e21_V_per_m2": 8.35, "asymmetry": 0.09, "Vzz_axis": "towards a neighbouring P", "isotope": "17O", "quadrupole_coupling_size_MHz": 5.17, "highest_NQR_line_MHz": 1.55}, "O6": {"Vzz_1e21_V_per_m2": 1.55, "asymmetry": 0.78, "Vzz_axis": "at 85° to its shortest bond (to C)", "isotope": "17O", "quadrupole_coupling_size_MHz": 0.96, "highest_NQR_line_MHz": 0.263}, "O7": {"Vzz_1e21_V_per_m2": 1.59, "asymmetry": 0.99, "isotope": "17O", "quadrupole_coupling_size_MHz": 0.986, "highest_NQR_line_MHz": 0.261}, "S1": {"Vzz_1e21_V_per_m2": 15.6, "asymmetry": 0.61, "isotope": "33S", "quadrupole_coupling_size_MHz": 26.1, "highest_NQR_line_MHz": 13.8}, "S2": {"Vzz_1e21_V_per_m2": 16.2, "asymmetry": 0.66, "isotope": "33S", "quadrupole_coupling_size_MHz": 27.3, "highest_NQR_line_MHz": 14.6}}}, "ground_state": {"method": "r²SCAN+rVV10", "program": "dft", "energy_above_hull_meV_per_atom": 326, "magnetic_order": "none"}, "notes_on_the_results": {"notes": ["By Löwdin's projections, O1's p orbital along the axis of Vzz holds 1.48 electrons, and the two across it 1.54 each on average; O4's p orbital along the axis of Vzz holds 1.47 electrons, and the two across it 1.53 each on average; O5's p orbital along the axis of Vzz holds 1.55 electrons, and the two across it 1.76 each on average. These counts move charge from anions to cations, so they compare only between sites with like neighbours, and to about 0.03 electron. In our tests such counts followed large changes of a gradient, but not always those of about 10%.", "Where the asymmetry is near 1, Vzz's sign and axis say little."]}, "run_times": {"this_property": ["r²SCAN+rVV10 single point with electric field gradients (70 atoms, 60 k-points): 75 s on 16 vCPUs (Intel Xeon).", "r²SCAN+rVV10 single point (70 atoms, 60 k-points): 80 s on 16 vCPUs (Intel Xeon).", "Together these used 41 vCPU-minutes."]}}